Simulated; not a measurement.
{"formula": "Tl3BiTe", "space_group": "P2_1/m", "property": "Bader charges", "method": {"name": "r²SCAN+rVV10, with Bader's analysis of the density", "program": "our DFT code", "known_error": "In our tests on over 100 crystals, our DFT code's and VASP's mean charges of an element differed by 0.01 e in the median, and by about 0.3 e at most, in perchlorates, where our DFT code's match a calculation with all the electrons."}, "notes": ["Sites are numbered by element in the order of the structure's list, and are given only where an element's atoms differ by 0.05 e or more.", "A Bader charge is not an oxidation state: in a salt it's usually smaller, and in an alloy it also counts how the atoms share the space.", "Our own script averages the atoms' charges, and gives any maximum of the density on a bond between two like atoms of a non-metal or metalloid to those atoms.", "Electrons between the atoms, as in an electride, count as an atom's unless the density has a maximum there.", "The values leave out spin–orbit coupling."], "structure": {"cell": {"a": 7.176, "b": 4.598, "c": 10.287, "beta": 93.34}, "sites": [["Tl", "2e", -0.0054, 0.25, 0.1416], ["Tl", "2e", 0.2372, 0.25, 0.5619], ["Tl", "2e", 0.4919, 0.25, 0.2712], ["Bi", "2e", 0.3644, 0.25, 0.9596], ["Te", "2e", 0.8308, 0.25, 0.6686]], "relaxed_in": "r²SCAN+rVV10", "starting_structure": "a calculated one from the Alexandria database"}, "values": {"mean_charges_e": {"Tl": 0.29, "Bi": -0.16, "Te": -0.7}, "charges_of_unlike_sites_e": {"Tl1": 0.26, "Tl2": 0.35, "Tl3": 0.25}, "mean_basin_volumes_Å3": {"Tl": 31.3, "Bi": 36.0, "Te": 39.6}}, "ground_state": {"method": "r²SCAN+rVV10", "program": "our DFT code", "energy_above_hull_meV_per_atom": 33, "magnetic_order": "none"}, "notes_on_the_results": {"notes": ["The remaining notes are on the crystal's structure and ground state.", "Spin–orbit coupling takes the ground state's density of states at the Fermi level from 0.06 to 0.11 per eV per atom."]}, "run_times": {"this_property": ["Our DFT code, r²SCAN+rVV10 single point with Bader charges (10 atoms, 280 k-points): 25 s on 16 vCPUs (Intel Xeon)."]}}